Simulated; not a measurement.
{"series": "addition to dangling bonds, as the face changes (reaction: SiCl₂(g) → SiCl₂*; crystal: 4H-SiC; cover of the other sites: H; other atom's group: H)", "what_changes": "the face", "about": "These values are gathered from the members' own records, and the series may have further members that aren't given here. A pair of members is compared in the methods that have both. The methods disagree on it if two put it in opposite orders, each by more than any stated margin, and it's otherwise too close to tell if one is within that margin. Signs are counted likewise. A percentage is null where the mean size is within the margin. Agreement between methods doesn't show that they're right.", "quantities": [{"quantity": "the largest rise on the whole way from the reactants to the products, any desorption included, in eV", "methods_and_checks": ["Plane-wave PAW DFT on slabs in the DFT code, with no zero-point terms. A learned potential proposed the structures, r²SCAN+rVV10 converged them, and any other method is a single point on those. This sort of step missed our check against measurements. Against the measured activation energy of acetylene's sticking on Si(001), with zero-point terms added and the lowest of our mechanisms, r²SCAN+rVV10 was 0.50 eV too low (311% of its size). On the same structures the error was 0.48 eV (302%) in HSE06-D3(BJ), 0.41 eV (255%) in rev-vdW-DF2, 0.01 eV (6%) in RPBE. An apparent activation energy of sticking is only a rough measure of the saddle's energy from the gas. RPBE has no dispersion term, so can put a state that dispersion binds, as it does a large adsorbed molecule, far too high. The methods' agreement is therefore also counted without it. A value “on a cluster” is a hybrid's on the slab, corrected to the named method on a cluster that is cut from it, and so isn't independent of that hybrid's."], "members": [{"member": "(000-1) with bilayer steps, at a bare Si atom at a step's edge", "note": "No saddle was found.", "r²SCAN+rVV10": 0.0}, {"member": "(000-1), at a bare C atom", "note": "No saddle was found.", "r²SCAN+rVV10": 0.0}, {"member": "(0001) with bilayer steps, at a bare C atom at a step's edge", "note": "A path with no barrier was found. The rise from the adsorbed complex is unknown."}, {"member": "(0001), at a bare Si atom", "note": "No saddle was found.", "r²SCAN+rVV10": 0.0}, {"member": "(11-20), at a bare Si atom", "note": "No saddle was found.", "r²SCAN+rVV10": 0.0}]}, {"quantity": "the reaction energy, in eV", "methods_and_checks": ["Plane-wave PAW DFT on slabs in the DFT code, with no zero-point terms. A learned potential proposed the structures, r²SCAN+rVV10 converged them, and any other method is a single point on those. This sort of step missed our check against measurements. Against the measured activation energy of acetylene's sticking on Si(001), with zero-point terms added and the lowest of our mechanisms, r²SCAN+rVV10 was 0.50 eV too low (311% of its size). On the same structures the error was 0.48 eV (302%) in HSE06-D3(BJ), 0.41 eV (255%) in rev-vdW-DF2, 0.01 eV (6%) in RPBE. An apparent activation energy of sticking is only a rough measure of the saddle's energy from the gas. RPBE has no dispersion term, so can put a state that dispersion binds, as it does a large adsorbed molecule, far too high. The methods' agreement is therefore also counted without it. A value “on a cluster” is a hybrid's on the slab, corrected to the named method on a cluster that is cut from it, and so isn't independent of that hybrid's."], "members": [{"member": "(000-1) with bilayer steps, at a bare Si atom at a step's edge", "r²SCAN+rVV10": -1.95, "CCSD(T) on a cluster": -1.84, "HSE06-D3(BJ)": -2.23, "rev-vdW-DF2": -1.72, "RPBE": -1.03, "ωB97M-V": -1.79}, {"member": "(000-1), at a bare C atom", "r²SCAN+rVV10": -2.59, "CCSD(T) on a cluster": -2.6, "HSE06-D3(BJ)": -2.82, "rev-vdW-DF2": -2.31, "RPBE": -1.48, "ωB97M-V": -2.47}, {"member": "(0001) with bilayer steps, at a bare C atom at a step's edge", "r²SCAN+rVV10": -1.79, "CCSD(T) on a cluster": -1.71, "HSE06-D3(BJ)": -2.0, "rev-vdW-DF2": -1.53, "RPBE": -0.72, "ωB97M-V": -1.62}, {"member": "(0001), at a bare Si atom", "r²SCAN+rVV10": -1.63, "CCSD(T) on a cluster": -1.56, "HSE06-D3(BJ)": -1.93, "rev-vdW-DF2": -1.39, "RPBE": -0.71, "ωB97M-V": -1.48}, {"member": "(11-20), at a bare Si atom", "r²SCAN+rVV10": -1.88, "CCSD(T) on a cluster": -1.76, "HSE06-D3(BJ)": -2.15, "rev-vdW-DF2": -1.64, "RPBE": -0.94, "ωB97M-V": -1.71}], "agreement": {"margin": 0.03, "all methods but CCSD(T) on a cluster and RPBE": {"on_each_member's_sign": {"agree": 5, "disagree": 0}, "on_each_pair's_order": {"agree": 10, "disagree": 0}}, "all methods": {"on_each_member's_sign": {"agree": 5, "disagree": 0}, "on_each_pair's_order": {"agree": 9, "disagree": 0, "too_close_to_tell": 1}}, "HSE06-D3(BJ) against r²SCAN+rVV10": {"on_each_member's_sign": {"agree": 5, "disagree": 0}, "on_each_pair's_order": {"agree": 10, "disagree": 0}, "mean_difference": -0.258, "mean_absolute_difference_as_percent_of_the_mean_size": 13.1, "mean_absolute_difference_in_changes_between_members_as_percent_of_their_mean_size": 11.1}, "rev-vdW-DF2 against r²SCAN+rVV10": {"on_each_member's_sign": {"agree": 5, "disagree": 0}, "on_each_pair's_order": {"agree": 10, "disagree": 0}, "mean_difference": 0.25, "mean_absolute_difference_as_percent_of_the_mean_size": 12.7, "mean_absolute_difference_in_changes_between_members_as_percent_of_their_mean_size": 5.8}, "ωB97M-V against r²SCAN+rVV10": {"on_each_member's_sign": {"agree": 5, "disagree": 0}, "on_each_pair's_order": {"agree": 10, "disagree": 0}, "mean_difference": 0.154, "mean_absolute_difference_as_percent_of_the_mean_size": 7.8, "mean_absolute_difference_in_changes_between_members_as_percent_of_their_mean_size": 5.8}, "CCSD(T) on a cluster against r²SCAN+rVV10": {"on_each_member's_sign": {"agree": 5, "disagree": 0}, "on_each_pair's_order": {"agree": 10, "disagree": 0}, "mean_difference": 0.074, "mean_absolute_difference_as_percent_of_the_mean_size": 4.0, "mean_absolute_difference_in_changes_between_members_as_percent_of_their_mean_size": 14.4}, "RPBE against r²SCAN+rVV10": {"on_each_member's_sign": {"agree": 5, "disagree": 0}, "on_each_pair's_order": {"agree": 9, "disagree": 0, "too_close_to_tell": 1}, "mean_difference": 0.992, "mean_absolute_difference_as_percent_of_the_mean_size": 50.4, "mean_absolute_difference_in_changes_between_members_as_percent_of_their_mean_size": 25.5}}}]}